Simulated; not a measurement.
{"formula": "Ti6NbZn", "space_group": "P4/mmm", "property": "magnetic ground state among collinear orders", "method": {"name": "r²SCAN", "program": "dft", "known_error": "On metals with no moment on V to Ni or in an f shell in our tests, it told rightly whether a magnet has a net moment or is an antiferromagnet in 4 of 7, gave moments to 7 of 18 that have no magnetic order, and made weak magnets' moments several times too large. Its competing phases and elements may have used any of our builds. Put on one zero, their energies agreed within 0.13 meV per atom in nine of ten, but about one magnetic run in fifty ended in another state."}, "notes": ["The moments are spins alone, and a site's is that within a sphere whose radius is about 0.4 of its atom's shortest bond.", "A label such as Ti1 counts that element's sites, in the structure's order.", "The polarisation is averaged over about 0.1 eV.", "r²SCAN can give a metal moments that are too large, or that the real one lacks, and can choose the wrong order."], "caution": "Some of these results are doubtful; see the notes after them.", "structure": {"cell": {"a": 6.241, "c": 3.488}, "sites": [["Ti", "2e", 0, 0.5, 0.5], ["Ti", "4j", 0.2508, 0.2508, 0], ["Nb", "1b", 0, 0, 0.5], ["Zn", "1d", 0.5, 0.5, 0.5]], "relaxed_in": "r²SCAN", "starting_structure": "a calculated one from the Alexandria database"}, "values": {"magnetic_order": "ferrimagnetic", "kind_of_order_is_decided_in_this_method": true, "net_moment_μB_per_formula_unit": 3.62, "magnetisation_T": 0.31, "site_moments_μB": {"Ti1": 0.87, "Ti2": 0.37, "Nb": -0.46}, "spin_polarisation_at_fermi_level_percent": 15, "list_of_orders": [{"order": "the ground state's order (spins opposed in all of the Nb–Ti2 pairs at 2.82 Å, all of the Nb–Ti1 pairs at 3.12 Å, none of the Ti1–Ti1 pairs at 3.49 Å and none at 4.41 Å)", "energy_meV_per_magnetic_atom": 0}, {"order": "spins opposed in all of the Nb–Ti1 pairs at 3.12 Å, all of the Ti1–Ti1 pairs at 3.49 Å and none at 4.41 Å (1.1 μB on only 1/3 of the Ti)", "energy_meV_per_magnetic_atom": 5.9}, {"order": "spins opposed in all of the Ti1–Ti1 pairs at 3.49 Å and half at 4.41 Å (0.9 μB on only 1/3 of the Ti and no moment on Nb)", "energy_meV_per_magnetic_atom": 36}]}, "ground_state": {"method": "r²SCAN", "program": "dft", "energy_above_hull_meV_per_atom": 49}, "notes_on_the_results": {"notes": ["By their coarse meshes of k-points, the list's energies can be several meV off.", "Spins are opposed in all of the Nb–Ti1 pairs at 3.12 Å and in none of the Nb–Nb pairs at 3.49 Å.", "This is the lowest state found from 27 collinear starts. The list's distances and energies, per magnetic atom, are from rougher runs with fewer k-points, on the structure relaxed from parallel spins. Some spins of a parallel start turned over by themselves, so there is no relaxed parallel state to compare with. The list leaves out further states, from +55 up. The atoms that count as magnetic here are 1/3 of the Ti and all of the Nb."]}}